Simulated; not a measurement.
{"formula": "Np2Se", "space_group": "P-3m1", "property": "magnetic ground state among collinear orders", "method": {"name": "r²SCAN", "program": "dft", "known_error": "On compounds of Ce, Yb and the actinides in our tests, it told rightly whether a magnet has a net moment or is an antiferromagnet in 29 of 41, and gave moments to 30 of 43 that have no magnetic order."}, "notes": ["The moments are spins alone, and a site's is that within a sphere whose radius is about 0.4 of its atom's shortest bond.", "The values with spin–orbit coupling rest on a further run, with no atom moved and the spins started along c. All the others leave it out. A small change in an actinide's spin doesn't show that the coupling matters little.", "A partly filled 5f shell has several states in r²SCAN, and a calculation can end in one that is up to 0.1 eV per atom above the lowest, with another gap and another ranking of the magnetic orders. In our tests, r²SCAN's volumes for metals with moments on uranium, plutonium or americium ran from 6% too small to 15% too large.", "The moments on neptunium are the spins alone, without the orbital moment, which opposes the spin and is usually as large or larger. The real moments on neptunium, and their order, may be quite different, and in many such metals they vanish.", "The fillings of the 5f orbitals in these states weren't compared, so some of the difference between them may not be a coupling of the spins.", "DFT can miss strong correlation in the 5f bands of neptunium, so the real states at the Fermi level may be quite different."], "caution": "Some of these results are doubtful; see the notes after them.", "structure": {"cell": {"a": 3.563, "c": 5.422}, "sites": [["Np", "2d", "1/3", "2/3", 0.376], ["Se", "1a", 0, 0, 0]], "relaxed_in": "r²SCAN", "starting_structure": "a calculated one, made by putting other elements into a structure from the Materials Project or the Crystallography Open Database and relaxing it with the learned potential PET-OMat"}, "values": {"magnetic_order": "antiferromagnetic", "kind_of_order_is_decided_in_this_method": true, "net_moment_μB_per_formula_unit": 0.0, "site_moments_μB": {"Np": [1.5, -1.5]}, "with_spin_orbit": {"sizes_of_spin_moments_μB": {"Np": 0.93}}, "without_it_on_the_same_k_points": {"sizes_of_spin_moments_μB": {"Np": 1.5}}, "list_of_orders": [{"order": "the ground state's order (spins opposed in all of the Np–Np pairs at 2.42 Å, all at 4.55 Å and all at 5.76 Å)", "energy_meV_per_magnetic_atom": -12.6}, {"order": "spins opposed in all of the Np–Np pairs at 2.42 Å, none at 4.55 Å and none at 5.76 Å (0.8 μB on Np)", "energy_meV_per_magnetic_atom": -7.3}, {"order": "no moments", "energy_meV_per_magnetic_atom": 0}]}, "ground_state": {"method": "r²SCAN", "program": "dft", "energy_above_hull_meV_per_atom": 151}, "notes_on_the_results": {"notes": ["By their coarse meshes of k-points, the list's energies can be several meV off.", "Spins are opposed in all of the Np–Np pairs at 2.46 Å and in none at 3.56 Å. The spins form alternating (001) layers, 1.3 to 4.1 Å apart. The pairs that Se bridges at over 140° are Np–Se–Np at 5.79 Å (180°), all opposed. Only some starts reach its moments, and DFT often gives such a metal moments that the real one lacks, so this one's may not be real.", "This is the lowest state found from 11 collinear starts. The list's distances and energies, per Np, are from rougher runs with fewer k-points, on the structure relaxed from parallel spins. With the two compared states relaxed and with the full k-points, this state lies 25 meV per Np below the state without moments.", "Spin–orbit coupling takes the ground state's density of states at the Fermi level from 0.32 to 0.13 per eV per atom."]}}